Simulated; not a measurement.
{"formula": "FeSeS", "space_group": "Pmn2_1", "property": "effective masses", "method": {"name": "r²SCAN without spin–orbit coupling or phonons, as the bare bands' conductivity masses, averaged over each edge's carriers at 300 K", "program": "The DFT code and BoltzTraP2 26.3.1", "known_error": "We have no test on the edges of a gap that may lie between d levels, whose masses depend strongly on the functional."}, "notes": ["A carrier's mass is the harmonic mean over directions.", "The distance to the next band is the least at one k-point, among the states within 0.1 eV of the edge.", "Coordinates of k are in the reciprocal axes of the conventional cell."], "caution": "Some of these results are doubtful; see the notes after them.", "values": {"electron_mass_mₑ": 1.7, "electron_masses_by_direction_mₑ": {"along c": 1.4, "along b": 1.7, "along a": 2.4}, "electron_density_of_states_mass_mₑ": 3.4, "effective_density_of_conduction_states_at_300_K_per_cm3": 1.6e+20, "conduction_bottom_at": "zone-boundary point k = (0.5, 0, 0.5)", "distance_to_the_next_conduction_band_eV": 0.0, "hole_mass_mₑ": 1.0, "hole_masses_by_direction_mₑ": {"along b": 0.64, "along c": 1.4, "along a": 1.5}, "hole_density_of_states_mass_mₑ": 1.6, "effective_density_of_valence_states_at_300_K_per_cm3": 5e+19, "valence_top_at": "near k = (0, 0.4, 0)", "distance_to_the_next_valence_band_eV": 0.14}, "structure": {"cell": {"a": 3.482, "b": 4.615, "c": 5.583}, "sites": [["Fe", "2a", 0, 0.2353, 0], ["Se", "2a", 0, 0.4583, 0.3757], ["S", "2a", 0, 0.0419, 0.6297]], "relaxed_in": "r²SCAN", "starting_structure": "a calculated one from the Open Quantum Materials Database"}, "ground_state": {"method": "r²SCAN", "program": "dft", "energy_above_hull_meV_per_atom": 33, "magnetic_order": "none"}, "notes_on_the_results": {"notes": ["Two bands meet at the conduction bottom, to within 5 meV.", "HSE06 puts the conduction bottom near k = (0, 0, 0.38), so the electrons' masses may differ from these.", "The gap of these bands, 1.00 eV, is well under HSE06's with spin–orbit coupling, 1.85, but HSE06 can overstate the gaps of such compounds, so either may be the nearer.", "The remaining notes are on the crystal's structure and ground state.", "Another structure of this formula, one from Alexandria in space group P2_1/c, lies 7 meV per atom below the crystal.", "At its size, the gap in r²SCAN is typically 20 to 40% too narrow, by our tests, and can be under half the real one."]}, "run_times": {"this_property": ["r²SCAN single point with band energies, 6 runs (6 atoms, 96 k-points): from 8 s (bands at 2 k-points) to 29 s (bands at 320 k-points) on 4 vCPUs (AMD EPYC), summing to 2.0 min.", "BoltzTraP2, band interpolation and Boltzmann transport (6 atoms, 4 bands, 607 irreducible k-points): 10 s on 4 vCPUs (AMD EPYC).", "Together these used 8.7 vCPU-minutes."]}}